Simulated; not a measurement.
{"formula": "Ba4TiAs4", "space_group": "P-43n", "property": "spin–orbit splittings at the band edges", "method": {"name": "r²SCAN with spin–orbit coupling", "program": "dft", "known_error": "In our tests on 11 semiconductors with no atom heavier than tellurium, r²SCAN's split-off energies were typically 5% under the measured ones (in Carrier and Wei, arXiv:cond-mat/0403409), while its gaps are usually too narrow, and its spin splittings have had only one test against measurement (Sakano et al., arXiv:1205.3005)."}, "notes": ["The bands, and so the gap, were made self-consistent with spin–orbit coupling, with no atom moved.", "The remaining notes are on the crystal's structure and ground state.", "The gap in r²SCAN+rVV10 is typically 20 to 30% too narrow, by our tests."], "values": {"r²SCAN_gap_without_the_coupling_eV": 1.3, "r²SCAN_gap_with_the_coupling_eV": 1.25, "valence_top_at": "Γ", "conduction_bottom_at": "Γ", "valence_spin_splitting_meV": 3, "conduction_spin_splitting_meV": 0}, "structure": {"cell": {"a": 13.456}, "sites": [["Ba", "8e", 0.1485, 0.1485, 0.1485], ["Ba", "24i", 0.0924, 0.3515, 0.8635], ["Ti", "2a", 0, 0, 0], ["Ti", "6c", 0.25, 0.5, 0], ["As", "8e", 0.394, 0.394, 0.394], ["As", "24i", 0.105, 0.3513, 0.612]], "relaxed_in": "r²SCAN+rVV10", "starting_structure": "a measured one from the Crystallography Open Database"}, "ground_state": {"method": "r²SCAN+rVV10", "program": "dft", "energy_above_hull_meV_per_atom": 0, "magnetic_order": "none"}, "notes_on_the_results": {"notes": ["Without the coupling, the valence edge at Γ is a threefold level. With it, the second pair of levels there lies under 1 meV lower than the first, and the third 32 meV lower. The closest fit to one threefold level has a split-off energy of 32 meV. That doesn't count as a value, since without the coupling another level lies only 38 meV beyond it, and may be among those pairs.", "Without the coupling, the conduction edge isn't a threefold level that lies clear of the other bands, so it gets no split-off energy.", "Spins at the valence edge: the band's two branches lie 2.9 meV apart. The edge lies 0.028 Å⁻¹ from Γ, where time reversal makes them meet, and under 1 meV higher than the band there. At Γ the level is fourfold, or nearly, so no one linear coefficient describes it.", "Spins at the conduction edge: the band's two branches lie within 1 meV of each other. At Γ the level is fourfold, or nearly, so no one linear coefficient describes it."]}, "run_times": {"this_property": ["r²SCAN single point, 2 runs (72 atoms): 98 s (4 k-points) and 2.6 min (3×3×3 k-mesh) on 4 vCPUs (Intel Xeon).", "r²SCAN single point with band energies (72 atoms, 4 k-points, bands at 20 k-points): 7 s on one H100 GPU.", "r²SCAN single point with band energies (72 atoms, 4 k-points, bands at 20 k-points): 1.7 min on 16 vCPUs (AMD EPYC).", "r²SCAN single point with band energies (72 atoms, 4 k-points, bands at 3 k-points): 1.8 min on 4 vCPUs (Intel Xeon 6975P-C).", "r²SCAN+SOC single point with band energies (72 atoms, 4 k-points, with a search for the band edges over many further k-points): 28 min on 16 vCPUs (AMD EPYC).", "Together these used 8.4 vCPU-hours and 7 s of an H100."]}}